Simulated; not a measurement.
{"formula": "Ag2Te", "space_group": "P2_1/c", "property": "relaxed structure and ground state", "method": {"name": "RPBE", "program": "dft", "in_general": "The crystal is relaxed with density functional theory in a plane-wave PAW code, using RPBE, a GGA functional, with spin. DFT starts from a learned potential's guess (PET-MAD or PET-OMat) where that lies near the starting structure, and from the starting structure too where the guess goes far. A few collinear magnetic orders are tried wherever a moment survives, and the relaxation keeps the starting symmetry unless such an order lowers it. All this is at 0 K, for perfectly ordered crystals, without zero-point energy, spin–orbit coupling, a Hubbard U or long-range dispersion forces."}, "structure": {"cell": {"a": 8.145, "b": 4.622, "c": 9.246, "beta": 121.58}, "sites": [["Ag", "4e", 0.0317, 0.1227, 0.1576], ["Ag", "4e", 0.338, 0.6437, 0.3464], ["Te", "4e", 0.2698, 0.1508, 0.527]], "relaxed_in": "RPBE", "starting_structure": "a measured one from the Crystallography Open Database", "before_relaxation": {"space_group": "P2_1/c", "cell": {"a": 8.058, "b": 4.468, "c": 8.977, "beta": 123.03}, "sites": [["Ag", "4e", 0.0188, 0.1507, 0.1478], ["Ag", "4e", 0.3327, 0.6617, 0.337], ["Te", "4e", 0.2718, 0.1584, 0.5293]]}}, "values": {"volume_Å3_per_atom": 24.71, "density_g_per_cm3": 7.69, "formation_energy_eV_per_atom": -0.065, "band_gap_eV": 0.0, "magnetic_order": "none"}, "measured": ["Measured at 295 K: a = 8.058 Å, b = 4.468 Å, c = 8.977 Å and β = 123.03° (Acta Crystallographica C, 1993; COD 2001429). The relaxed volume is 9.4% larger. In the measured cell, the relaxed fractional coordinates put every atom within 0.16 Å of its measured place."], "notes_on_the_results": {"notes": ["Relaxed Ag₂Te: space group P2_1/c, 12 atoms in the primitive cell, 24.71 Å³ per atom, 7.69 g/cm³", "Neighbours: Ag1 has 6 Ag at 2.91 to 3.24 Å and 4 Te at 2.92 to 3.24 Å. Ag2 has 4 Te at 2.93 to 3.09 Å and 4 Ag (2 at 2.99, 1 at 3.10 and 1 at 3.24 Å). Te has 8 Ag at 2.92 to 3.24 Å.", "Formation energy: −0.065 eV per atom, from fcc Ag (space group Fm-3m) and trigonal Te (space group P3_121).", "Magnetism: no moments. No lower state came from starting with parallel spins.", "Band gap (RPBE): none, as the valence and conduction bands overlap, by at least 0.09 eV. The density of states at the Fermi level, averaged over about 0.1 eV, is 0.03 per eV per atom."]}, "run_times": {"this_calculation": ["RPBE single point, 4 runs (12 atoms): from 13 s (32 k-points, spin-polarised) to 52 s (120 k-points, spin-polarised, light settings) on 4 vCPUs, summing to 1.9 min.", "RPBE single point (12 atoms, 324 k-points): 10 s on 16 vCPUs (AMD EPYC).", "RPBE relaxation (12 atoms, 140 k-points, 8 steps): 35 s on 16 vCPUs (AMD EPYC).", "RPBE single point with band energies (12 atoms, 144 k-points, bands at 236 k-points): 18 s on 16 vCPUs (AMD EPYC).", "RPBE single point with band energies, 2 runs (12 atoms, 144 k-points): 20 s (bands at 23 k-points) and 21 s (bands at 20 k-points) on 4 vCPUs (AMD EPYC).", "Together these used 27 vCPU-minutes."]}}